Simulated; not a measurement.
{"formula": "K2AcNpO6", "space_group": "P2_1/c", "property": "electric field gradients and quadrupole couplings", "method": {"name": "r²SCAN", "program": "dft", "known_error": "In our tests on 74 crystals, 83 quadrupole couplings of various elements lay typically 10% from the measured ones, and within 25% four times in five, though small ones can be far off."}, "notes": ["The gradients are for atoms at rest. Vzz is the tensor's principal value of largest size. A coupling is the size of eQVzz/h, for the isotope's tabulated quadrupole moment Q (Stone, IAEA, INDC(NDS)-0833, 2021). A site's number counts its element's sites in the structure's order. The gradients are calculated with harder PAW data than usual, which can change the gradients at elements other than Np by about a tenth.", "Spin–orbit coupling is left out, which can move the gradients at and beside Np. In our tests it moved some heavy elements' by next to nothing, and Bi's in Bi₂Se₃ by over half.", "The remaining notes are on the crystal's structure and ground state.", "Where empty 5f levels set the gap, that in r²SCAN can be far narrower than a hybrid functional's, and we haven't tested it against measurement.", "With spin–orbit coupling a gap in r²SCAN is usually too narrow, so it needn't be nearer the real one than the gap without."], "caution": "Some of these results are doubtful; see the notes after them.", "values": {"sites": {"K": {"Vzz_1e21_V_per_m2": -1.07, "asymmetry": 0.82, "isotope": "39K", "quadrupole_coupling_size_MHz": 1.56, "highest_NQR_line_MHz": 0.86}, "Ac": {"Vzz_1e21_V_per_m2": 3.57, "asymmetry": 0.47}, "Np": {"Vzz_1e21_V_per_m2": 2.48, "asymmetry": 0.9, "Vzz_axis": "at 43° to its shortest bond (to O)"}, "O1": {"Vzz_1e21_V_per_m2": 2.92, "asymmetry": 0.16, "isotope": "17O", "quadrupole_coupling_size_MHz": 1.81, "highest_NQR_line_MHz": 0.539}, "O2": {"Vzz_1e21_V_per_m2": 2.9, "asymmetry": 0.15, "isotope": "17O", "quadrupole_coupling_size_MHz": 1.79, "highest_NQR_line_MHz": 0.536}, "O3": {"Vzz_1e21_V_per_m2": 2.93, "asymmetry": 0.16, "isotope": "17O", "quadrupole_coupling_size_MHz": 1.81, "highest_NQR_line_MHz": 0.541}}}, "structure": {"cell": {"a": 6.25, "b": 6.258, "c": 10.816, "beta": 125.13}, "sites": [["K", "4e", 0.2542, 0.0201, 0.7504], ["Ac", "2a", 0, 0, 0], ["Np", "2d", 0.5, 0, 0.5], ["O", "4e", 0.2148, 0.013, 0.2762], ["O", "4e", 0.2759, 0.6935, 0.0307], ["O", "4e", 0.3423, 0.2435, 0.033]], "relaxed_in": "r²SCAN", "starting_structure": "a calculated one from the Alexandria database"}, "ground_state": {"method": "r²SCAN", "program": "dft", "energy_above_hull_meV_per_atom": 27, "magnetic_order": "none"}, "notes_on_the_results": {"notes": ["Where the asymmetry is near 1, Vzz's sign and axis say little."]}, "run_times": {"this_property": ["r²SCAN single point with electric field gradients (20 atoms, 120 k-points, 800 eV cutoff): 32 s on 16 vCPUs (Intel Xeon)."]}}